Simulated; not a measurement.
{"formula": "SnS2", "space_group": "R-3m", "property": "large polarons", "method": {"name": "r²SCAN+rVV10, by Fröhlich's model and Feynman's solution of it, from the band masses, the Born charges and the vibrations at Γ, with the response to a field in r²SCAN", "program": "dft", "known_error": "In our tests on six simple semiconductors and halides, the electrons' coupling lay within 20% of the value that follows from measurements in five (listed by Devreese, arXiv:cond-mat/0004497) and was half of it in CuCl (whose measured phonon we took from memory), and holes, edges of d or f bands and compounds of Pb, Bi or Po weren't tested."}, "notes": ["Spin–orbit coupling is left out. Where an edge is made of the levels of Sn, other than s levels, it can change that carrier's mass severalfold, and the other values change with the mass.", "Masses are in electron masses, at the polar phonons' energy from each band edge, and α is the Fröhlich coupling. The model leaves out short-range forces, which can trap a carrier whatever its α.", "Here k is in the reciprocal vectors of the cell that is given.", "The remaining notes are on the crystal's structure and ground state.", "A crystal with this formula and space group has been made, but this one began from another, predicted structure, and needn't have the same arrangement of atoms.", "The gap in r²SCAN+rVV10 is typically 20 to 30% too narrow, by our tests."], "caution": "Some of these results are doubtful; see the notes after them.", "structure": {"cell": {"a": 3.661, "c": 18.062}, "sites": [["Sn", "3a", 0, 0, 0], ["S", "6c", 0, 0, 0.2524]], "relaxed_in": "r²SCAN+rVV10", "starting_structure": "a calculated one from the Open Quantum Materials Database"}, "values": {"electron_frohlich_coupling": 0.889, "electron_polaron_binding_meV": 33, "electron_polaron_mass_m_e": 0.48, "hole_frohlich_coupling": 1.48, "hole_polaron_binding_meV": 56, "hole_polaron_mass_m_e": 1.3, "mean_longitudinal_polar_phonon_meV": 37}, "ground_state": {"method": "r²SCAN+rVV10", "program": "dft", "energy_above_hull_meV_per_atom": 0, "magnetic_order": "none"}, "notes_on_the_results": {"notes": ["ε∞ is 6.39 and ε₀ is 12.6, and 1/ε∞ − 1/ε₀, as a mean over directions, is 0.0715. The longitudinal polar modes that screen most lie between 32 and 44 meV.", "Electrons, at the zone-boundary point k = (0, 0.5, 1): the conductivity mass is 0.40, and α uses ⟨√m⟩² = 0.43. Summed over the polar modes, α is 0.89, and with a mean phonon of 37 meV the length √(ħ/2mω) is 15.5 Å. The polaron is bound by 33.2 meV, and its mass is 0.48. With the band's anisotropy, the coupling is taken to add to the polaron's mass as α = 0.98 would in a round band. By direction and band, the masses run from about 0.25 to 0.77 or more, so one mass stands for them only roughly.", "Holes, at a point near k = (0.16, 0.16, 0): the conductivity mass is 0.92, and α uses ⟨√m⟩² = 1.1. Summed over the polar modes, α is 1.48, and with a mean phonon of 37 meV the length √(ħ/2mω) is 9.5 Å. The polaron is bound by 56.2 meV, and its mass is 1.3. With the band's anisotropy, the coupling is taken to add to the polaron's mass as α = 1.80 would in a round band. By direction and band, the masses run from about 0.43 to 2.3 or more, so one mass stands for them only roughly. Another valley at a point near k = (0, 0.17, 1.08), 0.14 eV further from the gap, is left out.", "With so narrow a calculated gap, ε∞ and a light band's mass can be far off, and the polarons' values with them."]}, "run_times": {"this_property": ["r²SCAN+rVV10 finite-difference Γ-point phonons with their ground state (3 atoms, 242 k-points): 18 s on 4 vCPUs (Intel Xeon).", "r²SCAN DFPT permittivity and Born charges with their ground state (3 atoms, 242 k-points, 512-point k-mesh for the density and further k-points of its own for the field's response): 25 s on 4 vCPUs (Intel Xeon).", "r²SCAN+rVV10 single point with band energies, 6 runs (3 atoms, 196 k-points): from 6 s (bands at 197 k-points) to 10 s (bands at 98 k-points) on 4 vCPUs (Intel Xeon), summing to 40 s.", "Together these used 5.5 vCPU-minutes."]}}